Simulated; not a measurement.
{"formula": "Ni2Ge", "space_group": "P4/nmm", "property": "band gap", "method": {"name": "HSE06, without phonons or spin–orbit coupling", "program": "dft", "known_error": "In our tests HSE06 closed several narrow gaps, of up to 0.3 eV, and an optical one of 0.75 eV. A zero can also be false where the real crystal has a lower symmetry."}, "caution": "The crystal's structure or ground state is in some doubt; see the notes after the results.", "structure": {"origin_choice": 2, "cell": {"a": 3.492, "c": 5.953}, "sites": [["Ni", "2a", 0.75, 0.25, 0], ["Ni", "2c", 0.25, 0.25, 0.3479], ["Ge", "2c", 0.25, 0.25, 0.7336]], "relaxed_in": "r²SCAN", "starting_structure": "a calculated one from the Alexandria database"}, "values": {"band_gap_eV": 0.0}, "ground_state": {"method": "r²SCAN", "program": "dft", "energy_above_hull_meV_per_atom": 25, "band_gap_eV": 0.0, "magnetic_order": "none"}, "notes_on_the_results": {"notes": ["The remaining notes are on the crystal's structure and ground state.", "Another structure of this formula, one from the Materials Project in space group Pnma, lies 22 meV per atom below the crystal."]}, "run_times": {"this_property": ["HSE06 single point with band energies (6 atoms, 216 k-points, bands at 7 k-points): 15 s on 16 vCPUs (AMD EPYC)."]}}